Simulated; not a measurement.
{"formula": "MgInVO4", "space_group": "C2/m", "property": "refractive index and optical absorption", "method": {"name": "r²SCAN+U by independent particles, moved to HSE06's gap, without excitons, local fields, phonons or spin–orbit coupling", "program": "dft", "known_error": "We have no test on magnets, and in our tests on 54 other crystals with direct gaps over 1.2 eV, it missed the refractive index measured below the gap by 3% on average."}, "notes": ["In a magnet one shift for all transitions is crude, and those within an ion's own shell, which colour many such crystals, are missing.", "Spin–orbit coupling, which is left out, may change the gap and this spectrum.", "The onsets share the error of HSE06's gap. In our tests on seven magnetic oxides of Ti or V, HSE06's gap was 0.9 to 2.2 eV wider than the measured one.", "The remaining notes are on the crystal's structure and ground state.", "In our tests on oxides, the gap in r²SCAN with a U missed measured ones by 0.5 eV on average, and was about as often too wide as too narrow.", "r²SCAN+U can choose the wrong magnetic order, or give one to a crystal that really has none.", "With a U, an order of the d orbitals can distort a crystal far more than it really does."], "structure": {"cell": {"a": 10.76, "b": 6.043, "c": 6.203, "beta": 125.11}, "sites": [["Mg", "4i", 0.3774, 0, 0.6275], ["In", "2a", 0, 0, 0], ["In", "2c", 0, 0, 0.5], ["V", "4e", 0.25, 0.25, 0], ["O", "4i", 0.2477, 0, 0.7711], ["O", "4i", 0.2498, 0, 0.2227], ["O", "8j", 0.0157, 0.2433, 0.7664]], "relaxed_in": "r²SCAN+U (U = 1 eV on V)", "starting_structure": "a calculated one from the Alexandria database"}, "values": {"refractive_index_at_long_wavelengths": 1.92, "electronic_permittivity": 3.67, "refractive_index_at_589_nm": 1.97, "refractive_index_at_589_nm_by_polarisation": {"perpendicular to the bc plane": 1.92, "along c": 1.93, "along b": 2.05}, "birefringence_at_long_wavelengths": 0.091, "birefringence_at_589_nm": 0.136, "abbe_number": 20, "onset_of_direct_absorption_at_1_per_μm_eV": 3.1, "onset_above_band_gap_eV": 0.11, "onset_of_direct_absorption_at_10_per_μm_eV": 3.16, "direct_absorption_at_589_nm_per_μm": 0, "efficiency_of_an_ideal_solar_cell_0.5_μm_thick_by_direct_absorption_percent": 2.6}, "ground_state": {"method": "r²SCAN+U", "program": "dft", "energy_above_hull_meV_per_atom": 62, "magnetic_order": "antiferromagnetic"}, "notes_on_the_results": {"notes": ["Every transition is moved up by 1.49 eV, which makes the least direct gap 3.03 eV, as in HSE06. The band gap in HSE06 is 2.99 eV, and without phonons nothing is absorbed between the two.", "The transition across r²SCAN+U's least direct gap is forbidden or nearly so: its Kane energy 2|p|²/m is under 0.01 eV. The first transition at that point whose mean Kane energy is 1 eV or more lies 2.69 eV higher.", "Some polarisation reaches 1 per μm at 3.09 eV, and each has done so by 4.27 eV. But they don't all reach it at once until 4.88 eV.", "Up to 10 eV, the mean ε₂, smoothed by 0.1 eV, has peaks of 1.4 at 3.3 eV and 5.4 at 8.9 eV.", "Sunlight (AM1.5G) offers 1.9 mA/cm² above the band gap of 2.99 eV, of which a film 500 nm thick on a mirror, with no reflection at its front, absorbs 1.1. With only the radiative loss of a perfect absorber with that gap, a film's efficiency would be 2.6%.", "The remaining notes are on the crystal's structure and ground state.", "The crystal's structure is within 0.1 Å of space group Imma.", "The crystal's relaxation began in space group Imma with 14 atoms in the primitive cell, and didn't keep that symmetry."]}, "run_times": {"this_property": ["HSE06 single point with band energies (28 atoms, 24 k-points, bands at 6 k-points, spin-polarised): 63 s on 16 vCPUs (AMD EPYC).", "r²SCAN+U single point with independent-particle optics (28 atoms, 108 k-points, 216 bands, k·p interpolation between the k-points, spin-polarised): 2.8 min on 16 vCPUs (Intel Xeon).", "r²SCAN+U single point with independent-particle optics (28 atoms, 108 k-points, 1 k-point for the optics, 59 empty bands, spin-polarised): 2.0 min on 16 vCPUs (Intel Xeon).", "Together these used 94 vCPU-minutes."]}}